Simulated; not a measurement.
{"formula": "NiTiO3", "space_group": "R-3", "property": "Raman spectrum", "method": {"name": "harmonic modes at Γ, from force constants by displacements in r²SCAN+U, and Raman tensors by perturbation theory in PBEsol, with Placzek's formula for a powder's areas at 532 nm and 300 K, off resonance", "program": "The DFT code, with our own scripts for the modes, their symmetries and their areas", "known_error": "In our tests on 11 magnets with a gap, ten of them with a U, half of 62 measured Raman lines were met within 1.2%, and nine in ten within 3.8%."}, "notes": ["Strongest means of largest area. Widths aren't calculated, and a narrow line may stand taller.", "At third order the DFT code takes a magnet only in a GGA without a U, whose gap is usually far too narrow, and the response may then be several times too large. So the lines' areas, the permittivity and any longitudinal frequency are unsettled, and nothing that rests on them counts as a value.", "Scattering by magnons is left out.", "The remaining notes are on the crystal's structure and ground state.", "In our tests on oxides of divalent Mn or Ni, the gap in r²SCAN with a U was mostly too narrow, by up to 1.8 eV.", "r²SCAN+U can choose the wrong magnetic order, or give one to a crystal that really has none."], "caution": "Some of these results are doubtful; see the notes after them.", "values": {"lines_allowed_by_symmetry": 10, "strongest_line_cm-1": null, "strongest_line_percent_of_area": null, "strongest_line_efficiency_1e-9_per_cm_per_sr": null, "total_efficiency_1e-9_per_cm_per_sr": null, "lines": [{"frequency_cm-1": 193, "symmetry": "Ag", "area_percent_of_strongest": null, "kinetic_energy_and_motion": "Ni 79%, Ti 19%"}, {"frequency_cm-1": 231, "symmetry": "Eg", "area_percent_of_strongest": null, "kinetic_energy_and_motion": "Ni 91%"}, {"frequency_cm-1": 247, "symmetry": "Ag", "area_percent_of_strongest": null, "kinetic_energy_and_motion": "Ti 79%, Ni 19%"}, {"frequency_cm-1": 293, "symmetry": "Eg", "area_percent_of_strongest": null, "kinetic_energy_and_motion": "O 96%"}, {"frequency_cm-1": 343, "symmetry": "Eg", "area_percent_of_strongest": null, "kinetic_energy_and_motion": "Ti 53%, O 42%; stretches Ti–O"}, {"frequency_cm-1": 393, "symmetry": "Ag", "area_percent_of_strongest": null, "kinetic_energy_and_motion": "O 99%"}, {"frequency_cm-1": 465, "symmetry": "Eg", "area_percent_of_strongest": null, "kinetic_energy_and_motion": "O 72%, Ti 25%"}, {"frequency_cm-1": 479, "symmetry": "Ag", "area_percent_of_strongest": null, "kinetic_energy_and_motion": "O 98%; stretches Ti–O"}, {"frequency_cm-1": 615, "symmetry": "Eg", "area_percent_of_strongest": null, "kinetic_energy_and_motion": "O 86%; stretches Ti–O"}, {"frequency_cm-1": 706, "symmetry": "Ag", "area_percent_of_strongest": null, "kinetic_energy_and_motion": "O 99%; stretches Ti–O"}], "optical_modes_by_where_symmetry_allows_them": {"Raman": "5Ag + 5Eg", "infrared": "4Au + 4Eu"}, "mean_electronic_permittivity_in_PBEsol": null}, "structure": {"cell": {"a": 5.042, "c": 13.798}, "sites": [["Ni", "6c", 0, 0, 0.1496], ["Ti", "6c", 0, 0, 0.356], ["O", "18f", 0.0157, 0.7015, 0.2533]], "relaxed_in": "r²SCAN+U (U = 2.4 eV on Ni and 1.4 eV on Ti)", "starting_structure": "a measured one from the Crystallography Open Database"}, "measured": ["The measured highest Raman-active phonon that isn't an LO mode is about 705 cm⁻¹, by Raman spectroscopy (quoted by Chen et al., Materials, 2022).", "A measured frequency includes anharmonicity, which a harmonic one leaves out, and a mode that the measurement doesn't see can lie higher."], "ground_state": {"method": "r²SCAN+U", "program": "dft", "energy_above_hull_meV_per_atom": 0, "magnetic_order": "antiferromagnetic"}, "notes_on_the_results": {"notes": ["By the unsettled areas, the line of largest area, at 706 cm⁻¹ and of symmetry Ag, has an efficiency of 11949 × 10⁻⁹ per cm and steradian, and 49% of the area of all the lines. Together, they have 24423 in the same unit.", "With a least direct gap of only 1.09 eV in PBEsol, the Raman strengths are rough, and in our test a gap of 1.2 eV gave ZnO the wrong strongest line. They grow fast as a gap narrows, so any error in the gap shows in them, and a laser of 2.33 eV that is near the real gap, or above it, gives other strengths, by resonance.", "A separate calculation of its harmonic spectrum, by frozen waves, found no imaginary mode at its own wavevectors."]}, "run_times": {"this_property": ["r²SCAN+U finite-difference Γ-point phonons with their ground state (20 atoms, 49 k-points, spin-polarised): 76 s on one H100 GPU.", "PBEsol single point, 2 runs (20 atoms, 49 k-points, spin-polarised): 9 s each on 4 vCPUs.", "PBEsol single point (20 atoms, 242 k-points, spin-polarised): 7 s on 16 vCPUs (AMD EPYC).", "PBEsol DFPT Raman tensors and χ⁽²⁾ with their ground state (20 atoms, 5×5×5 k-mesh, 384-point k-mesh for the field's response in a reduced basis, spin-polarised): 90 min on 32 vCPUs (Intel Xeon).", "PBEsol single point with band energies, 2 runs (20 atoms, 242 k-points, spin-polarised): 12 s (bands at 50 k-points) and 19 s (bands at 119 k-points) on 16 vCPUs (AMD EPYC).", "Together these used 48 vCPU-hours and 76 s of an H100."]}}